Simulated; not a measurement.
{"formula": "Zr2FeNi3", "space_group": "R-3m", "property": "magnetic ground state among collinear orders", "method": {"name": "r²SCAN", "program": "dft", "known_error": "On metals of V to Ni other than oxides and halides in our tests, it told rightly whether a magnet has a net moment or is an antiferromagnet in 82 of 96, made strong magnets' net moments 14% too large on average, and gave moments to 13 of 22 that have no magnetic order. Its competing phases and elements may have used any of our builds. Put on one zero, their energies agreed within 0.13 meV per atom in nine of ten, but about one magnetic run in fifty ended in another state."}, "notes": ["The moments are spins alone, and a site's is that within a sphere whose radius is about 0.4 of its atom's shortest bond.", "Moments that are too large can reverse the polarisation's sign, as they do in iron.", "r²SCAN puts the magnetic metals Cr, Fe and Co too low in energy beside many of their compounds, so one that has been made can seem unstable, most of all where that element is among its competing phases.", "In our tests r²SCAN made most magnetic metals' net moments too large, a few by over half. A weak moment can be several times too large, and even a large one may not be real."], "caution": "Some of these results are doubtful; see the notes after them.", "values": {"magnetic_order": "ferromagnetic", "kind_of_order_is_decided_in_this_method": true, "net_moment_μB_per_formula_unit": 2.52, "magnetisation_T": 0.34, "site_moments_μB": {"Zr": -0.35, "Fe": 2.76, "Ni": 0.37}, "spin_polarisation_at_fermi_level_percent": -10, "list_of_orders": [{"order": "parallel spins", "energy_meV_per_magnetic_atom": 0}, {"order": "spins opposed in 1/3 of the Fe–Fe pairs at 4.89 Å and all at 6.98 Å", "energy_meV_per_magnetic_atom": 13.0}, {"order": "spins opposed in 1/3 of the Fe–Fe pairs at 4.89 Å and 2/3 at 6.98 Å", "energy_meV_per_magnetic_atom": 15.2}, {"order": "spins opposed in 2/3 of the Fe–Fe pairs at 4.89 Å and none at 6.98 Å", "energy_meV_per_magnetic_atom": 55}, {"order": "spins opposed in all of the Fe–Fe pairs at 4.89 Å and all at 6.98 Å", "energy_meV_per_magnetic_atom": 98}]}, "structure": {"cell": {"a": 4.983, "c": 11.877}, "sites": [["Zr", "6c", 0, 0, 0.3731], ["Fe", "3a", 0, 0, 0], ["Ni", "9d", 0.5, 0, 0.5]], "relaxed_in": "r²SCAN", "starting_structure": "a guess, made by putting other elements into another crystal's structure, and relaxing or resizing it with learned potentials"}, "ground_state": {"method": "r²SCAN", "program": "dft", "energy_above_hull_meV_per_atom": 83}, "notes_on_the_results": {"notes": ["By their coarse meshes of k-points, the list's energies can be several meV off.", "The polarisation is averaged over about 0.1 eV, and is negative since it favours the minority spin.", "The opposed moments on Zr are too small to count in the order's name, and over 0.5 μB they would make it ferrimagnetic.", "This is the lowest state found from seven collinear starts. The list's distances and energies, per Fe, are from rougher runs with fewer k-points, on the structure relaxed from parallel spins. With the two compared states relaxed and with the full k-points, the best other state lies 8.5 meV per Fe higher. The list leaves out the state without moments, which lies at +654."]}}